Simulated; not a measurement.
{"series": "surface segregation, as the dopant changes (its sublattice: anion sites; crystal: AlAs; face: (001)-c(4×4)β; cover: none)", "what_changes": "the dopant", "about": "These values are gathered from the members' own records, and the series may have further members that aren't given here. A pair of members is compared in the methods that have both. The methods disagree on it if two put it in opposite orders, each by more than any stated margin, and it's otherwise too close to tell if one is within that margin. Signs are counted likewise. A percentage is null where the mean size is within the margin. Agreement between methods doesn't show that they're right.", "quantities": [{"quantity": "the segregation energy from a deep layer to the lowest site in the outermost layer of the atoms that it replaces, with any cover left in place, in eV", "methods_and_checks": ["Plane-wave PAW DFT on slabs in the DFT code, with no zero-point terms. The structures were relaxed with r²SCAN+rVV10, and any other method is a single point on those. This sort of step missed our check against measurements. Against 6 measured segregation enthalpies on Si(001) and Ge(001), r²SCAN+rVV10 was off by 0.29 eV on average (53% of their mean size), and too low in 4. On the same structures the error was 0.30 eV (53%) in HSE06-D3(BJ), 0.26 eV (47%) in rev-vdW-DF2, 0.28 eV (51%) in RPBE. Of 9 differences over 0.3 eV between those cases, r²SCAN+rVV10 had the right sign in 8, and was off by 0.39 eV (72%) on average. The references are all one laboratory's, from growth that may not have reached equilibrium, and no compound was checked. RPBE has no dispersion term, so can put a state that dispersion binds, as it does a large adsorbed molecule, far too high. The methods' agreement is therefore also counted without it. "], "members": [{"member": "C", "note": "Its own record lists a doubt. The program warned of one of its states in HSE06-D3(BJ).", "r²SCAN+rVV10": 0.69, "HSE06-D3(BJ)": 0.42, "rev-vdW-DF2": 0.91, "RPBE": 0.78}, {"member": "P", "r²SCAN+rVV10": 0.51, "HSE06-D3(BJ)": 0.49, "rev-vdW-DF2": 0.55, "RPBE": 0.56, "ωB97M-V": 0.46}, {"member": "Sb", "r²SCAN+rVV10": -1.15, "HSE06-D3(BJ)": -1.06, "rev-vdW-DF2": -1.04, "RPBE": -1.03, "ωB97M-V": -1.11}], "agreement": {"margin": 0.03, "all methods but RPBE": {"on_each_member's_sign": {"agree": 3, "disagree": 0}, "on_each_pair's_order": {"agree": 2, "disagree": 1}}, "all methods": {"on_each_member's_sign": {"agree": 3, "disagree": 0}, "on_each_pair's_order": {"agree": 2, "disagree": 1}}, "HSE06-D3(BJ) against r²SCAN+rVV10": {"on_each_member's_sign": {"agree": 3, "disagree": 0}, "on_each_pair's_order": {"agree": 2, "disagree": 1}, "mean_difference": -0.0667, "mean_absolute_difference_as_percent_of_the_mean_size": 16.2, "mean_absolute_difference_in_changes_between_members_as_percent_of_their_mean_size": 19.6}, "rev-vdW-DF2 against r²SCAN+rVV10": {"on_each_member's_sign": {"agree": 3, "disagree": 0}, "on_each_pair's_order": {"agree": 3, "disagree": 0}, "mean_difference": 0.123, "mean_absolute_difference_as_percent_of_the_mean_size": 15.7, "mean_absolute_difference_in_changes_between_members_as_percent_of_their_mean_size": 9.8}, "ωB97M-V against r²SCAN+rVV10": {"on_each_member's_sign": {"agree": 2, "disagree": 0}, "on_each_pair's_order": {"agree": 1, "disagree": 0}, "mean_difference": -0.005, "mean_absolute_difference_as_percent_of_the_mean_size": 5.4, "mean_absolute_difference_in_changes_between_members_as_percent_of_their_mean_size": 5.4}, "RPBE against r²SCAN+rVV10": {"on_each_member's_sign": {"agree": 3, "disagree": 0}, "on_each_pair's_order": {"agree": 3, "disagree": 0}, "mean_difference": 0.0867, "mean_absolute_difference_as_percent_of_the_mean_size": 11.1, "mean_absolute_difference_in_changes_between_members_as_percent_of_their_mean_size": 3.8}}}, {"quantity": "the segregation energy from a deep layer to the lowest site in the second outermost layer of the atoms that it replaces, with any cover left in place, in eV", "methods_and_checks": ["Plane-wave PAW DFT on slabs in the DFT code, with no zero-point terms. The structures were relaxed with r²SCAN+rVV10, and any other method is a single point on those. This sort of step missed our check against measurements. Against 6 measured segregation enthalpies on Si(001) and Ge(001), r²SCAN+rVV10 was off by 0.29 eV on average (53% of their mean size), and too low in 4. On the same structures the error was 0.30 eV (53%) in HSE06-D3(BJ), 0.26 eV (47%) in rev-vdW-DF2, 0.28 eV (51%) in RPBE. Of 9 differences over 0.3 eV between those cases, r²SCAN+rVV10 had the right sign in 8, and was off by 0.39 eV (72%) on average. The references are all one laboratory's, from growth that may not have reached equilibrium, and no compound was checked. RPBE has no dispersion term, so can put a state that dispersion binds, as it does a large adsorbed molecule, far too high. The methods' agreement is therefore also counted without it. "], "members": [{"member": "C", "note": "Its own record lists a doubt. The program warned of one of its states in HSE06-D3(BJ).", "r²SCAN+rVV10": -0.01, "HSE06-D3(BJ)": -0.24, "rev-vdW-DF2": 0.17, "RPBE": 0.08}, {"member": "P", "r²SCAN+rVV10": 0.14, "HSE06-D3(BJ)": 0.13, "rev-vdW-DF2": 0.16, "RPBE": 0.17, "ωB97M-V": 0.11}, {"member": "Sb", "r²SCAN+rVV10": -0.63, "HSE06-D3(BJ)": -0.57, "rev-vdW-DF2": -0.59, "RPBE": -0.57, "ωB97M-V": -0.59}], "agreement": {"margin": 0.03, "all methods but RPBE": {"on_each_member's_sign": {"agree": 2, "disagree": 1}, "on_each_pair's_order": {"agree": 2, "disagree": 0, "too_close_to_tell": 1}}, "all methods": {"on_each_member's_sign": {"agree": 2, "disagree": 1}, "on_each_pair's_order": {"agree": 2, "disagree": 0, "too_close_to_tell": 1}}, "HSE06-D3(BJ) against r²SCAN+rVV10": {"on_each_member's_sign": {"agree": 2, "disagree": 0, "too_close_to_tell": 1}, "on_each_pair's_order": {"agree": 3, "disagree": 0}, "mean_difference": -0.06, "mean_absolute_difference_as_percent_of_the_mean_size": 38.5, "mean_absolute_difference_in_changes_between_members_as_percent_of_their_mean_size": 37.7}, "rev-vdW-DF2 against r²SCAN+rVV10": {"on_each_member's_sign": {"agree": 2, "disagree": 0, "too_close_to_tell": 1}, "on_each_pair's_order": {"agree": 2, "disagree": 0, "too_close_to_tell": 1}, "mean_difference": 0.08, "mean_absolute_difference_as_percent_of_the_mean_size": 30.8, "mean_absolute_difference_in_changes_between_members_as_percent_of_their_mean_size": 20.8}, "ωB97M-V against r²SCAN+rVV10": {"on_each_member's_sign": {"agree": 2, "disagree": 0}, "on_each_pair's_order": {"agree": 1, "disagree": 0}, "mean_difference": 0.005, "mean_absolute_difference_as_percent_of_the_mean_size": 9.1, "mean_absolute_difference_in_changes_between_members_as_percent_of_their_mean_size": 9.1}, "RPBE against r²SCAN+rVV10": {"on_each_member's_sign": {"agree": 2, "disagree": 0, "too_close_to_tell": 1}, "on_each_pair's_order": {"agree": 3, "disagree": 0}, "mean_difference": 0.06, "mean_absolute_difference_as_percent_of_the_mean_size": 23.1, "mean_absolute_difference_in_changes_between_members_as_percent_of_their_mean_size": 7.8}}}]}